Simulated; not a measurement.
{"formula": "YZr3N4", "space_group": "Cmmm", "property": "optical response and colour of a metal", "method": {"name": "r²SCAN", "program": "dft", "known_error": "In our tests on 21 metals, its reflectance near 633 nm missed the measured one by 4 percentage points in the median, but by 19 to 28 in copper, TiN and AuAl₂, and in an earlier test by 38 in VN."}, "notes": ["The spectrum is that of independent particles, without local fields or spin–orbit coupling. The free electrons' damping isn't calculated, but taken as 0.1 eV. The transitions between bands are smeared by 0.1 eV, and their lifetimes, which would smooth peaks and dips, are left out.", "A reflectance is a flat surface's at normal incidence, and the colour is that of its mirror reflection in daylight. They and ε are means over polarisations. The film is free-standing and has that mean ε, and the sunlight is AM1.5G. The sphere is far smaller than the wavelength, and a value for a range is a mean over photon energy. The dip is the lowest clear local minimum from 390 to 750 nm, and its place is only rough.", "The lowest plasmon is taken as the first energy at which ε₁ rises through zero with an ε₂ under 2, or under 5 if that zero is sharp. The strongest peak of energy loss can lie far higher."], "values": {"unscreened_plasma_energy_of_free_electrons_eV": 6.81, "least_unscreened_plasma_energy_over_polarisations_eV": 6.71, "polarisation_of_plasmon_and_onset": "none, as they are those of the mean ε", "lowest_plasmon_eV": 2.75, "interband_onset_eV": null, "width_of_clear_window_above_plasmon_eV": 0.11, "reflectance_percent": {"450 nm": 16, "550 nm": 89, "633 nm": 93, "650 nm": 93}, "permittivity_at_633_nm": {"ε1": -9.2, "ε2": 1.2}, "dip_in_reflectance": {"wavelength_nm": 420, "reflectance_percent": 7}, "interband_ε2": {"0.5 eV": 32, "0.75 eV": 11, "1 eV": 5.0, "1.25 eV": 2.3, "1.5 eV": 1.3, "2 eV": 0.56, "3 eV": 1.3, "5 eV": 5.0}, "plasmonic_quality_−ε1/ε2_at_633_nm": 7.6, "colour_CIELAB": {"L*": 95, "a*": -16, "b*": 52, "C*": 55}, "sunlight_absorbed_by_an_opaque_piece_percent": 18, "daylight_through_a_10_nm_film_percent": 81, "width_of_hyperbolic_range_eV": 0.0, "absorption_of_a_small_sphere_in_water_um2_per_um3": {"400 to 700 nm": 57, "700 to 1350 nm": 1.2}, "mean_interband_ε2_from_800_to_2500_nm": 7.5}, "structure": {"cell": {"a": 6.589, "b": 9.304, "c": 3.284}, "sites": [["Y", "2a", 0, 0, 0], ["Zr", "2b", 0.5, 0, 0], ["Zr", "4f", 0.25, 0.25, 0.5], ["N", "4h", 0.2618, 0, 0.5], ["N", "4i", 0, 0.2554, 0]], "relaxed_in": "r²SCAN", "starting_structure": "a calculated one from the Alexandria database"}, "ground_state": {"method": "r²SCAN", "program": "dft", "energy_above_hull_meV_per_atom": 22, "magnetic_order": "none"}, "notes_on_the_results": {"notes": ["The free electrons' plasma energy is 6.81 eV (6.9 along a, 6.7 along b and 6.8 along c). With the transitions between bands, the lowest plasmon lies at 2.75 eV, where the mean ε₁ rises through zero and ε₂, with the free electrons' part, is 0.80. By axis, the lowest plasmons are: 2.75 eV along a, 2.76 eV along b and 2.74 eV along c.", "The mean ε₂ of the transitions between bands is already over 1 at 0.3 eV, the lowest energy that is looked at, so no onset is given. But it falls under 1 higher up. Counting only energies below 5 eV, it stays there longest from 1.64 eV, and that stretch ends at 2.86 eV. It stays under 1 from the plasmon up to 2.86 eV, which is a clear window of 0.11 eV.", "Between 0.5 and 5 eV, a small sphere of it in water absorbs with its most prominent peak at 2.39 eV, where its cross-section for each volume is 355 μm² per μm³ and ε is −3.4 + 0.68i for the polarisation that absorbs most. The sphere's plasmon needs ε₁ near −3.5 and a small ε₂."]}, "run_times": {"this_property": ["r²SCAN single point with independent-particle optics (8 atoms, 600 k-points, 53 empty bands): 37 min on 4 vCPUs (AMD EPYC)."]}}